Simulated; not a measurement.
{"formula": "CsOs2O6", "space_group": "Fd-3m", "property": "relaxed structure and ground state", "method": {"name": "vdW-DF3-opt2", "program": "VASP 6.6.1", "in_general": "The crystal is relaxed with density functional theory in VASP, a plane-wave PAW code, using vdW-DF3-opt2, a nonlocal van der Waals functional, with spin. DFT starts from a learned potential's guess (PET-MAD or PET-OMat) where that lies near the starting structure, and from the starting structure too where the guess goes far. A few collinear magnetic orders are tried wherever a moment survives, and the relaxation keeps the starting symmetry unless such an order lowers it. All this is at 0 K, for perfectly ordered crystals, without zero-point energy, spin–orbit coupling or a Hubbard U. VASP gives the energies, forces and stresses, and our own optimiser moves the atoms and the cell, with the stress corrected for the finite cutoff."}, "structure": {"origin_choice": 2, "cell": {"a": 10.178}, "sites": [["Cs", "8a", 0.125, 0.125, 0.125], ["Os", "16d", 0.5, 0.5, 0.5], ["O", "48f", 0.4355, 0.125, 0.125]], "relaxed_in": "vdW-DF3-opt2", "starting_structure": "a calculated one from the Materials Project", "before_relaxation": {"space_group": "Fd-3m", "origin_choice": 2, "cell": {"a": 10.191}, "sites": [["Cs", "8a", 0.125, 0.125, 0.125], ["Os", "16d", 0.5, 0.5, 0.5], ["O", "48f", 0.436, 0.125, 0.125]]}}, "values": {"volume_Å3_per_atom": 14.64, "density_g_per_cm3": 7.68, "formation_energy_eV_per_atom": -1.407, "band_gap_eV": 0.0, "magnetic_order": "none"}, "notes_on_the_results": {"notes": ["Relaxed CsOs₂O₆: space group Fd-3m, 18 atoms in the primitive cell, 14.64 Å³ per atom, 7.68 g/cm³", "Neighbours: Cs has 18 O (6 at 3.16 and 12 at 3.65 Å). Os has 6 O at 1.92 Å [OsO₆ octahedron]. O has 2 Os at 1.92 Å (140° apart) and 3 Cs (1 at 3.16 and 2 at 3.65 Å). The shortest Os–Os distance is 3.60 Å.", "Formation energy: −1.407 eV per atom, from bcc Cs (space group Im-3m), hcp Os (space group P6_3/mmc) and O₂ molecules.", "Magnetism: no moments. No lower state came from starting with parallel or opposed spins.", "Band gap (vdW-DF3-opt2): none, so it is a metal. The density of states at the Fermi level, averaged over about 0.1 eV, is 0.32 per eV per atom."]}, "run_times": {"this_calculation": ["VASP, vdW-DF3-opt2 single point, 7 runs: from 38 s (18 atoms, 16 k-points, spin-polarised, light settings) to 4.7 min (36 atoms, 32 k-points, spin-polarised, light settings) on 32 vCPUs, summing to 15 min.", "The learned potential PET-OMat, finite-difference Hessian to precondition DFT's relaxation (18 atoms): 9 s on 4 vCPUs (AMD EPYC).", "VASP, vdW-DF3-opt2 relaxation (18 atoms, 4×4×4 k-mesh, 3 steps): 2.0 min on 32 vCPUs (AMD EPYC).", "VASP, vdW-DF3-opt2 single point with band energies (18 atoms, 6×6×6 k-mesh, bands at 32 k-points): 2.9 min on 32 vCPUs (AMD EPYC).", "Together these used 11 vCPU-hours."]}}